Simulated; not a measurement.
{"formula": "RbLi2As", "space_group": "Pmmn", "property": "refractive index and optical absorption", "method": {"name": "r²SCAN+rVV10 by independent particles, moved to HSE06's gap, without excitons, local fields, phonons or spin–orbit coupling", "program": "dft", "known_error": "In our tests on 54 crystals with direct gaps over 1.2 eV, it missed the refractive index measured below the gap by 3% on average, while Abbe numbers were about a quarter too high, and absorption near the edge was often only half the measured."}, "notes": ["The onsets share the error of HSE06's gap. In our tests on 150 semiconductors to which it gave 1 to 4 eV, HSE06 missed the measured gap by 0.3 eV on average, and was up to about 1 eV too narrow in ionic ones."], "caution": "Some of these results are doubtful; see the notes after them.", "values": {"refractive_index_at_long_wavelengths": 2.38, "electronic_permittivity": 5.65, "refractive_index_at_589_nm": 2.74, "refractive_index_at_589_nm_by_polarisation": {"along a": 2.55, "along b": 2.77, "along c": 2.89}, "birefringence_at_long_wavelengths": 0.084, "birefringence_at_589_nm": 0.342, "abbe_number": null, "onset_of_direct_absorption_at_1_per_μm_eV": 1.85, "onset_above_band_gap_eV": 0.54, "onset_of_direct_absorption_at_10_per_μm_eV": 2.59, "direct_absorption_at_589_nm_per_μm": 2.8, "efficiency_of_an_ideal_solar_cell_0.5_μm_thick_by_direct_absorption_percent": 22.0}, "structure": {"origin_choice": 2, "cell": {"a": 4.452, "b": 6.875, "c": 6.432}, "sites": [["Rb", "2a", 0.25, 0.25, 0.0981], ["Li", "4e", 0.25, 0.0601, 0.5875], ["As", "2b", 0.25, 0.75, 0.3567]], "relaxed_in": "r²SCAN+rVV10", "starting_structure": "a calculated one, made by putting other elements into a structure from the Materials Project or the Crystallography Open Database and relaxing it with the learned potential PET-OMat"}, "ground_state": {"method": "r²SCAN+rVV10", "program": "dft", "energy_above_hull_meV_per_atom": 0, "magnetic_order": "none"}, "notes_on_the_results": {"notes": ["Every transition is moved up by 0.25 eV, which makes the least direct gap 1.31 eV, as in HSE06. That is also its band gap.", "The transition across r²SCAN+rVV10's least direct gap, at Γ, is weak: its Kane energy 2|p|²/m is 0.62 eV, as a mean over polarisations (1.8 along a, 0.00 along b and 0.00 along c). The first transition at that point whose mean Kane energy is 1 eV or more lies 0.53 eV higher.", "Direct absorption that is under 1 per μm, but can still matter in a thick piece, begins at the least direct gap of 1.31 eV.", "Some polarisation reaches 1 per μm at 1.38 eV, and at 2.21 eV all of them do, a spread of 0.83 eV. By axis, it is first reached at 1.38 eV along a, 1.83 eV along b and 2.21 eV along c.", "Up to 8 eV, the mean ε₂, smoothed by 0.1 eV, has peaks of 11 at 4.0 eV and 8.6 at 5.2 eV.", "Light of 589 nm lies above the direct gap, so the index there is the real part of a complex one, which we haven't tested and which can change fast with the wavelength. The mean index rises by 0.3155 from 656 to 486 nm, for an Abbe number of 5.5, which doesn't count, since the crystal absorbs at or near those wavelengths.", "Sunlight (AM1.5G) offers 35.7 mA/cm² above the band gap of 1.31 eV, of which a film 500 nm thick on a mirror, with no reflection at its front, absorbs 23.9. With only the radiative loss of a perfect absorber with that gap, a film's efficiency would be 22.0%.", "The remaining notes are on the crystal's structure and ground state.", "At its size, the gap in r²SCAN+rVV10 is typically 20 to 40% too narrow, by our tests, and can be under half the real one."]}, "run_times": {"this_property": ["HSE06 single point with band energies (8 atoms, 72 k-points, bands at 1 k-point): 12 s on 16 vCPUs (Intel Xeon).", "r²SCAN+rVV10 single point with independent-particle optics (8 atoms, 90 k-points, 45-point k-mesh for the optics, 67 bands, k·p interpolation between the k-points): 39 s on 4 vCPUs (Intel Xeon).", "r²SCAN+rVV10 single point with independent-particle optics (8 atoms, 90 k-points, 1 k-point for the optics, 13 empty bands): 19 s on 4 vCPUs (Intel Xeon).", "Together these used 7.1 vCPU-minutes."]}}